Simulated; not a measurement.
{"formula": "Sr2MgRh4Ge3", "space_group": "P-4m2", "property": "orbital make-up of the electronic states", "method": {"name": "r²SCAN, with Löwdin's projections of the states", "program": "our DFT code", "known_error": "In our tests on 61 crystals, our DFT code and VASP agreed within 0.05 eV on a centre and 1 point on a share nine times in ten, but another choice of orbitals often changes a share by 10 to 60% of itself, and typically moves a centre by 0.1 eV, or by 0.3 for an early metal's d and 0.7 for a metal's p."}, "notes": ["Our DFT code projects the states on free atoms' orbitals, made orthogonal by Löwdin's method, and our own script averages over energy, so counts and shares are approximate.", "A shell's centre is the mean energy of the middle 80% of its filled states, over all its element's atoms, and its marks are the means around their 10% and 90% points. Its count includes its share of the bonds, so a formally empty shell has one too.", "Energies are from the Fermi level, and states are counted down to −12 eV, or −17 for Ge 4s and Ge 4p. A shell may have gaps between its marks, so its centre is a mean and needn't be a level. Weight in a distant band can pull a mark far out, and the centre too.", "Densities of states are of both spins, and are converged to about 5%, except beside narrow peaks and in dips. Those at the Fermi level are averaged over about 0.1 eV, so beside a steep edge they take in its tail.", "The rest of the states lies in shells that aren't named, such as most elements' outer s, or in no orbital, as between the atoms. Most metals' empty p shells aren't projected on, so their neighbours' counts and shares take in part of that weight.", "The empty d shell of Sr is projected on for the shares, and not for the counts.", "The d shell of Sr is wide enough to take in part of the neighbours' states, so its weight at the Fermi level can be too high."], "structure": {"cell": {"a": 4.239, "c": 10.539}, "sites": [["Sr", "2g", 0, 0.5, 0.2539], ["Mg", "1a", 0, 0, 0], ["Rh", "1c", 0.5, 0.5, 0.5], ["Rh", "1d", 0, 0, 0.5], ["Rh", "2g", 0, 0.5, 0.8619], ["Ge", "1b", 0.5, 0.5, 0], ["Ge", "2g", 0, 0.5, 0.6214]], "relaxed_in": "r²SCAN", "starting_structure": "a calculated one from the Alexandria database"}, "values": {"filled_shells": {"Rh 4d": {"electrons_per_atom": 8.6, "centre_eV": -2.56, "lower_mark_eV": -4.3, "upper_mark_eV": -1.3}, "Ge 4s": {"electrons_per_atom": 1.5, "centre_eV": -9.17, "lower_mark_eV": -9.9, "upper_mark_eV": -4.9}, "Ge 4p": {"electrons_per_atom": 3.0, "centre_eV": -3.41, "lower_mark_eV": -5.0, "upper_mark_eV": -0.8}}, "states_at_the_fermi_level_per_eV_per_atom": 0.39, "mean_states_per_eV_per_atom_in_ranges_from_the_fermi_level": {"−1.5 to 0 eV": 0.46, "−0.3 to 0 eV": 0.37, "0 to 0.3 eV": 0.42, "0 to 1.5 eV": 0.51}, "shares_at_the_fermi_level_percent": {"Rh 4d": 39, "Ge 4p": 27, "Sr 4d": 17, "Ge 4s": 4, "the rest": 13}, "states_at_the_fermi_level_per_eV_per_atom_of_its_element": {"Sr 4d": 0.33, "Rh 4d": 0.38, "Ge 4s": 0.049, "Ge 4p": 0.35}}, "ground_state": {"method": "r²SCAN", "program": "our DFT code", "energy_above_hull_meV_per_atom": 17, "magnetic_order": "none"}, "notes_on_the_results": {"notes": ["Within 1.5 eV of the Fermi level the density of states, per eV and atom and averaged over about 0.1 eV, is highest (0.86) at the lower end of that range. Within 1.5 eV of the Fermi level it is lowest (0.35) at −0.55 eV."]}, "run_times": {"this_property": ["Our DFT code, r²SCAN single point with density of states, 2 runs (10 atoms, 324 k-points, 1,792-point k-mesh for the density of states): 27 to 37 s each on 16 vCPUs (AMD EPYC).", "Of these, the runs added for the analysis of the shells (methods run: r²SCAN) used 9.9 vCPU-minutes.", "Of these, the runs added for the analysis of the Fermi level (methods run: r²SCAN) used 7.2 vCPU-minutes.", "A calculation may also rest on runs that weren't added for it."]}}